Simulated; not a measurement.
{"fragment": "Co(CH2CHCH)(CO)3", "formula": "CoC6H4O3", "face": "CoSi(100)", "about": "Part of a network of reactions for the thermal atomic layer deposition of CoSi on itself. The slab was cut from the crystal at rev-vdW-DF2's lattice (a = 4.419 Å), and is 7.5 Å thick, with its lowest 50% of atoms held and Co and Si outermost. In rev-vdW-DF2 it had the lowest surface energy, by only 1 to 3%, of 29 endings of 6 low-index faces that aren't polar, each in its smallest cell, at chemical potentials midway between those of the film's equilibria with its two neighbouring solids. In rev-vdW-DF2's tests of this slab with Cl, CO and an adatom, a finer k-mesh than the energies' moved an energy of adsorption by up to 0.008 eV (0.5%), a wider cell (where the site was the same) by 0.005 eV (0.3%), and more held layers by 0.01 eV (0.7%), where the percentages are of those energies' mean size. The clean slab has no moment in rev-vdW-DF2, but r²SCAN+rVV10 has a magnetic state that is 20 meV an atom lower, which isn't used.", "method": "Plane-wave PAW DFT. rev-vdW-DF2 made the structures and vibrations, from starts that learned potentials proposed, and r²SCAN+rVV10, optB88-vdW and RPBE are single points on those structures. optB88-vdW is close kin to rev-vdW-DF2, so their agreement shows little, and RPBE has no dispersion, so it binds large fragments too weakly. A star marks what is adsorbed. Each fragment is alone in its cell on a clean face, where a film that grows is crowded and rough. Energies are electronic, with no zero-point energy unless they say so. The slab is Co64Si64, with its lowest 64 atoms held, in a cell of 1.56 nm² by 25 Å, with a dipole correction. Its k-mesh is 2×2 shifted for structures and 2×2 shifted for energies, which are extrapolated from a Gaussian smearing of 0.2 eV. Each energy had a search for lower electronic states. rev-vdW-DF2's also tested for a magnet, and the other methods have spin only where it found one. Free molecules and solids were relaxed in rev-vdW-DF2 too, in cells and meshes of their own, and each method has one cutoff for them and the slab. Atoms count as bonded within 1.22 times the sum of their covalent radii plus 0.1 Å, and hollows of different stacking aren't told apart. Wavenumbers are with the slab held still, so by the reduced mass the stretch of a bond to one of its atoms is too low, by up to about half where that atom is much the lighter.", "search": "The learned potential PET-MAD relaxed 112 starts, which were made by docking it at random sites. It then tried 96 changes to the lowest. Another learned potential relaxed 144 more starts. DFT relaxed 4 of the proposed structures.", "known_errors": ["Against 9 binding energies of H, O and small molecules on Ru, Rh and Ir, derived from measurements, the mean absolute error was 0.33 eV (29% of the mean size) in rev-vdW-DF2, 0.49 (43%) in r²SCAN+rVV10, 0.33 (29%) in optB88-vdW and 0.29 (25%) in RPBE. In rev-vdW-DF2, all of them were too strong. RPBE's error is mostly that of NH₃ and two alkanes, which it binds too weakly or not at all. In rev-vdW-DF2, 7 differences between them of over 0.2 eV (0.61 on average) were 25% off, and 100% had the right sign. So rev-vdW-DF2 missed our pass mark (0.2 eV and 25%, with differences under 50% off and 85% right in sign). Trends between faces are barely tested. No measured case had a halogen, a precursor or a large ligand, or was on Mo or a compound.", "In all 26 whole reactions that were checked against tabulated enthalpies (of metal halides, carbonyls and RuO₄), all four methods put the way from the gaseous precursor to the film too far uphill, by a mean 1.6 to 1.9 eV a molecule (47% to 57% of the mean size). Their spread doesn't show this error, and how it's shared among the steps is unknown.", "A random 75 early fragments were searched again, about three times as hard and from another seed. In rev-vdW-DF2 that found a state over 0.1 eV lower (3% of a mean formation energy) in 6 of them, by at most 0.8 eV. The larger ones among them had had about 50 to 65 starts on PET-MAD, where later ones have 112."], "first_starts_that_became_something_else_on_PET-MAD": {"Co(CH2CHCH)(CO)2* + CO*": 35, "Co(CH2CHCH)(CO)* + 2 CO*": 10, "Co(CH2CHCHCO)(CO)2*": 3, "Co(CH2CHCHCO)(CO)* + CO*": 3, "others": 2}, "formation_energy_eV": {"reaction": "Co(solid) + 6 CH4(g) + 3 H2O(g) → Co(CH2CHCH)(CO)3* + 13 H2(g)", "rev-vdW-DF2": 6.97, "r²SCAN+rVV10": 8.05, "optB88-vdW": 6.77, "RPBE": 9.38, "range": "2.61 eV, 33% of their mean size (1.28 eV without RPBE)", "signs": "agree"}, "in_rev-vdW-DF2": {"bonded": "Co to 2 Co and 3 Si; C to 1 Si; C to 1 Co (×3); C to 1 Co and 1 Si; O to 1 Co", "bonds_to_the_slab_Å": {"Co1–Co(s)": [2.55, 2.62], "Co1–Si(s)": [2.71, 2.73, 2.83], "C2–Si(s)": [1.86], "C4–Co(s)": [2.13], "C6–Co(s)": [2.08], "C11–Co(s)": [1.85], "C13–Co(s)": [2.01], "C13–Si(s)": [2.33], "O14–Co(s)": [2.15]}, "own_bonds_Å": {"Co1–C2": 2.15, "C2–C4": 1.48, "C4–C6": 1.4, "Co1–C9": 1.73, "C9–O10": 1.15, "Co1–C11": 2.0, "C11–O12": 1.18, "Co1–C13": 1.86, "C13–O14": 1.21}, "bader_charge_e": -1.43, "bader_charges_e": {"Co1": 0.52, "C2": -0.81, "C4": -0.1, "C6": -0.13, "C9": 0.97, "O10": -1.11, "C11": 0.77, "O12": -1.1, "C13": 0.48, "O14": -1.07}, "work_function_eV": {"clean": 4.79, "with_it": 5.16}, "d_band_centre_of_the_bonded_atoms_when_clean_eV": -1.12, "largest_move_of_a_slab_atom_Å": 0.27, "poses_and_their_eV_above_it_on_the_structures_mesh": [["Co to 2 Co and 3 Si; C to 1 Si; C to 1 Co (×3); C to 1 Co and 1 Si; O to 1 Co", 0.0], ["Co to 1 Co and 1 Si; C to 1 Co and 1 Si; C to 1 Co (×3)", 0.12], ["Co to 2 Co and 2 Si; C to 1 Co and 1 Si (×2); C to 1 Co (×3); O to 1 Co", 0.26]], "structure_Å": "Co1 0.00 0.00 1.58; C2 -0.53 -2.05 1.93; H3 -1.31 -2.11 2.70; C4 0.53 -3.08 2.04; H5 0.20 -4.06 2.42; C6 1.91 -2.82 1.99; H7 2.26 -1.79 2.04; H8 2.62 -3.57 2.34; C9 0.48 -0.22 3.23; O10 0.78 -0.37 4.33; C11 -1.93 0.45 1.85; O12 -2.48 0.80 2.83; C13 0.63 1.75 1.56; O14 0.95 2.74 2.18; Co(s) 0.49 -0.69 -0.90; Si(s) -0.53 1.56 -0.72; Si(s) -1.05 -2.08 0.15; Si(s) 2.09 0.77 0.03; Co(s) -2.03 0.07 0.04; Co(s) 1.30 -3.33 0.06; Co(s) 1.05 3.01 0.05"}, "run_times": ["a search for a fragment's poses with the learned potential PET-MAD (142 atoms): 1,610 s on 16 vCPUs (AMD EPYC).", "relaxations with a learned potential, and not DFT (142 atoms): 48 s on one shared H100.", "rev-vdW-DF2 relaxation of a slab, 5 runs (128 to 142 atoms): 64 to 2,221 s each on 16 vCPUs (AMD EPYC).", "rev-vdW-DF2 single point on a slab, with a search for lower electronic states, 3 runs (128 to 142 atoms): 55 to 2,717 s each on 16 vCPUs (AMD EPYC).", "r²SCAN+rVV10 single point on a slab, with a search for lower electronic states, 2 runs (128 to 142 atoms): 196 to 320 s each on 16 vCPUs (AMD EPYC).", "optB88-vdW single point on a slab, with a search for lower electronic states, 2 runs (128 to 142 atoms): 63 to 89 s each on 16 vCPUs (AMD EPYC).", "RPBE single point on a slab, with a search for lower electronic states, 2 runs (128 to 142 atoms): 44 to 71 s each on 16 vCPUs (AMD EPYC).", "rev-vdW-DF2 force constants of an adsorbate by finite differences in the DFT code, 3 runs (142 atoms): 1,084 to 1,373 s each on 16 vCPUs (AMD EPYC)."]}